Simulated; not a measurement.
{"property": "adsorption energy", "adsorbate": "H", "adsorbate_name": "hydrogen atom", "adsorbate_formula": "H", "surface": "bare TiN(100)", "series": ["Adsorption of single atoms on bare TiN(100), changing the element", "Adsorption of H on the bare (100) faces of cubic nitrides and carbides, changing the compound", "Adsorption of H on the metals, nitrides and oxides that meet in selective deposition, changing the surface"], "definition": "The energy of the slab with one adsorbate, less those of the relaxed clean slab and the free adsorbate, so that a negative one means binding. It has no zero-point, thermal or spin–orbit term.", "method": "Plane-wave PAW DFT, with a dipole correction and Gaussian smearing of 0.2 eV, extrapolated to none. r²SCAN+rVV10 relaxed the slabs at a cutoff of 570 eV with a shifted 2×2 mesh, and their energies are single points with a Γ-centred 3×3 mesh. rev-vdW-DF2, vdW-DF2 and RPBE each relaxed the lowest structure and its references again, with no search of its own (so a looser form may be lower in it) and with the slab scaled to its own lattice, at 510 eV (570 for vdW-DF2). The free adsorbate is in a box, at Γ with 0.01 eV of smearing. The DFT code's cutoffs are the middle of a smooth edge, and its single points have its search for lower electronic states. The slab's runs have no spin, and that with the adsorbate was tested for a magnetic state.", "slab": "The slab was cut from the bulk crystal, with 4 atomic layers. The lowest 2 are held at the bulk's places. Its cell has 52 Ti and 52 N, and one adsorbate on one side, which is 0.86 per nm².", "search": "The learned potential PET-MAD with D3 and another learned potential proposed poses from 128 starts and 24 further moves. DFT took a few steps in 5 trials, and went on to relax 3. The search didn't look for reactions with the surface or for sites beneath it, which may lie lower. Starts were put in contact, so a barrier may lie between the gas and a structure here.", "known_errors": "Against 5 measured energies of small molecules on RuO₂, IrO₂ and TiN, r²SCAN+rVV10 failed our check. It missed them by 0.47 eV on average (41% of their mean), mostly binding too strongly. The other methods' errors in the energies were 31% in rev-vdW-DF2, 17% in vdW-DF2 and 36% in RPBE. Against the RPA on its own structures, on Cu, Ru, Mo and TiN, r²SCAN+rVV10 bound molecules more strongly by 0.42 eV on average (44%, in 38 cases), and atoms and radicals by 0.45 eV (12%, in 17). rev-vdW-DF2 did so by 21% and 13%. In 70 random cases, two searches that were at least as thorough as this one differed by over 0.05 eV in five (by up to 1.2 eV, or about 50%), and in a sixth only one of them found a minimum with the molecule whole. So a lower structure is missed in a few per cent or more. In 25 cases, 1.3 to 2 times the area moved the energy by 0.02 eV on average (1%), and 0.19 at most. On ten metallic faces two more held layers moved CO's and O's energies by 0.06 eV on average (2%), and by 0.13 at most. ", "adsorption_energy_eV": {"r²SCAN+rVV10": -2.25, "rev-vdW-DF2": -2.19, "vdW-DF2": -2.35, "RPBE": -1.96}, "agreement": "The 4 functionals agree on the sign. They span 0.39 eV, or 17% of r²SCAN+rVV10's value.", "the_same_from_half_of_H2_eV": {"r²SCAN+rVV10": 0.08, "rev-vdW-DF2": 0.24, "vdW-DF2": 0.1, "RPBE": 0.33}, "in_r²SCAN+rVV10": {"geometry": {"about": "A bond here is a distance within 0.4 Å of the sum of two covalent radii, or 0.3 Å with H.", "binding": "It is bonded to 1 Ti of the surface.", "bonds_to_the_surface": {"adsorbate H to surface Ti (which had 5 N among its neighbours)": {"ang": [1.76], "bond_index_ICOBI": [0.71]}}, "height_of_its_lowest_H_over_the_outermost_N_and_Ti_ang": 1.91, "largest_move_in_the_slab_but_for_H_ang": {"Ti": 0.23}, "shortest_distance_to_its_periodic_images_ang": 10.77}, "parts_of_the_energy_eV": {"straining_the_slab": 0.42, "joining_the_two_in_those_shapes": -2.67}, "rVV10's_term_within_the_whole_eV": -0.02, "bader_charges_e": {"net_on_the_adsorbate's_atoms": -0.53, "at_its_closest_bonds_before_and_after": {"surface Ti (which had 5 N among its neighbours)": [1.84, 1.91]}}, "work_function_clean_and_covered_eV": [2.78, 3.29], "d_band_centre_of_the_clean_site_from_the_fermi_level_eV": {"Ti": 0.83}, "moments_muB": {"free_adsorbate": 1.0, "clean_slab": 0.0, "slab_with_the_adsorbate": 0.0, "of_which_on_the_adsorbate_by_hirshfeld": 0.0}, "vibrations": {"about": "Harmonic and unscaled. The slab is fixed. Modes against the surface are rough, and those under 100 cm⁻¹ aren't listed.", "adsorbed_per_cm": [1515, 498, 498], "change_of_zero_point_energy_on_adsorption_eV": 0.16}, "other_relaxed_structures": [{"binding": "It is bonded to 1 N of the surface.", "closest_bonds": ["adsorbate H to surface N (which had bonds to 5 Ti), 1.03 Å"], "energy_from_the_same_zero_eV": -1.59}], "structure": {"about": "In Å, from the slab's nearest atom, with z along the outward normal.", "cell_ang": [[10.77, 0.0, 0.0], [0.0, 10.77, 0.0], [0.0, 0.0, 23.0]], "adsorbate": ["H 0.00 0.00 1.76"], "nearest_atoms_of_the_slab": ["Ti 0.00 0.00 0.00", "N -2.08 -0.42 -0.10", "N 0.42 -2.08 -0.10", "N -0.42 2.08 -0.10", "N 2.08 0.42 -0.10", "Ti -2.48 1.65 -0.22", "Ti -1.65 -2.48 -0.22", "Ti 1.66 2.48 -0.22", "Ti 2.48 -1.65 -0.22", "N 0.00 0.00 -2.22"]}}, "as_the_other_functionals_relaxed_it": {"rev-vdW-DF2": {"lattice_longer_by_percent": 0.1, "bond_from_its_H_to_Ti_ang": 1.77}, "vdW-DF2": {"lattice_longer_by_percent": 2.5, "bond_from_its_H_to_Ti_ang": 1.76}, "RPBE": {"lattice_longer_by_percent": 1.2, "bond_from_its_H_to_Ti_ang": 1.78}}, "orbital_levels_from_the_vacuum_eV": {"about": "An empty level within 1.2 eV of the vacuum is left out.", "r²SCAN+rVV10": {"free_adsorbate": {"highest_filled": -7.98}}}, "runs_below": "They are those on the slab with its adsorbate, and any that ran out of memory. The references' had like inputs, and are left out with their warnings. The first steps were stopped after six on purpose, which the DFT code can call a failure.", "run_times": ["relaxations with a learned potential, and not DFT, 2 runs (105 atoms): 1 to 5 s each on one shared H100.", "anneals by molecular dynamics, and relaxations with a learned potential, and not DFT (105 atoms): 29 s on one shared H100.", "search for poses with the learned potential PET-MAD-S 1.6.0 and D3 (105 atoms): 279 s on 16 vCPUs (AMD EPYC).", "r²SCAN+rVV10 first steps from several poses in the DFT code, 2 runs (105 atoms): 124 to 419 s each on 8 vCPUs (AMD EPYC).", "r²SCAN+rVV10 relaxation (105 atoms): 113 s on 8 vCPUs (AMD EPYC).", "r²SCAN+rVV10 forces at displaced structures, for vibrations, in the DFT code (105 atoms): 248 s on 8 vCPUs (AMD EPYC).", "r²SCAN+rVV10 single point (105 atoms): 571 s on 16 vCPUs (AMD EPYC).", "r²SCAN+rVV10 single point (105 atoms): 282 s on 8 vCPUs (AMD EPYC).", "rev-vdW-DF2 relaxation (105 atoms): 60 s on 8 vCPUs (AMD EPYC).", "rev-vdW-DF2 single point (105 atoms): 82 s on 8 vCPUs (AMD EPYC).", "vdW-DF2 relaxation (105 atoms): 102 s on 8 vCPUs (AMD EPYC).", "vdW-DF2 single point (105 atoms): 126 s on 8 vCPUs (AMD EPYC).", "RPBE relaxation (105 atoms): 54 s on 8 vCPUs (AMD EPYC).", "RPBE single point (105 atoms): 75 s on 8 vCPUs (AMD EPYC)."]}